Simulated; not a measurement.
{"formula": "WF5", "space_group": "C2/c", "property": "lattice thermal conductivity", "of": {"temperature_K": 600}, "method": {"name": "the phonons' Boltzmann equation by relaxation times, with three-phonon and isotope scattering but none by spins, and wave-like tunnelling between branches, on forces from r²SCAN+U+rVV10", "program": "The DFT code and phono3py 4.13, with our own scripts for the force constants", "known_error": "In our tests near 300 K, some in PBEsol, crystals that were too anharmonic for this method or had imaginary modes came out at 0.3 to 4 times the measured value."}, "notes": ["The forces are those of the ferromagnetic state that was calculated, at 0 K. Heat that the spins carry is left out, and so is their scattering of phonons. That scattering would lower the lattice's part, above all where the spins are disordered. In our test at 300 K, MnF₂, MnO and MnTe, and NiO and Fe₂O₃ with a U, came out at 0.7 to 1.4 times their measured conductivities, but Cr₂O₃ at 3.4 times.", "An element's sites are numbered in the order in which the structure lists them.", "Wavevectors q are in the reciprocal axes of the conventional cell.", "The values leave out spin–orbit coupling.", "The remaining notes are on the crystal's structure and ground state.", "The magnetic orders were compared without spin–orbit coupling, which is strong on W, and can change which is lowest.", "r²SCAN+U+rVV10 can choose the wrong magnetic order, or give one to a crystal that really has none.", "A U can give moments to a compound with one d electron that really has none, as it does the metal SrVO₃, and VO₂, whose ions really pair."], "caution": "Some of these results are doubtful; see the notes after them.", "values": {"conductivity_W_per_m_K": null}, "structure": {"cell": {"a": 5.239, "b": 9.047, "c": 7.238, "beta": 107.24}, "sites": [["W", "4c", 0.25, 0.25, 0], ["F", "4e", 0, 0.6734, 0.25], ["F", "8f", 0.0372, 0.1548, 0.4503], ["F", "8f", 0.178, 0.4076, 0.1415]], "relaxed_in": "r²SCAN+U+rVV10 (U = 3 eV on W)", "starting_structure": "a calculated one from the Materials Project"}, "ground_state": {"method": "r²SCAN+U+rVV10", "program": "dft", "energy_above_hull_meV_per_atom": 66, "magnetic_order": "ferromagnetic", "kind_of_order_is_decided_in_this_method": false}, "notes_on_the_results": {"notes": ["The conductivity isn't settled, since the fitted force constants give imaginary phonons, among them a long sound wave of 3i cm⁻¹ at q = (0, 1/5, 0) (in the Brillouin zone of C2/c), with 66% of its kinetic energy on W and 34% on F (14% on F2 and 13% on F3), which may be the fit's error or a real instability.", "With the imaginary modes simply left out, phono3py gives 0.96 W/(m K) at 600 K, as a mean over directions, with principal values from 0.54 to 1.6. That is by relaxation times and tunnelling, and without four-phonon scattering. It may be far off, and counts as no value. In our test in DFT, five real crystals with modes of up to 110i cm⁻¹ came out at 0.3 to 1.9 times their measured conductivities.", "A separate calculation of its harmonic spectrum, by frozen waves, found no imaginary mode at its own wavevectors.", "The remaining notes are on the crystal's structure and ground state.", "The crystal's relaxation began in space group P2_1/c with 24 atoms in the primitive cell, and ended within 0.03 Å of the higher symmetry of space group C2/c.", "Another structure of this formula, one built by analogy with a form of MoF₅, in space group C2/m, lies 62 meV per atom below the crystal.", "The magnetic order is undecided, since the lowest states are too close to rank with confidence.", "The gap in r²SCAN+U+rVV10 may be too narrow, but a U on Mo or W can also open a gap in a crystal that is really a metal."]}, "run_times": {"this_property": ["Drawing of randomly displaced supercells: 2 s on 4 vCPUs (AMD EPYC).", "r²SCAN+U+rVV10 single point, 62 runs (spin-polarised): from 30 s (72 atoms, 8 k-points) to 16 min (120 atoms, 12 k-points) on 16 vCPUs, summing to 3.6 h.", "PBEsol+U single point, 5 runs (spin-polarised): from 7 s (24 atoms, 12 k-points, light settings) to 56 s (24 atoms, 36 k-points) on 4 vCPUs, summing to 1.8 min.", "PBEsol+U search for the lowest filling of the orbitals, 2 runs (24 atoms, spin-polarised, light settings): 6 s (6 k-points) and 7.8 min (12 k-points) on 4 vCPUs.", "PBEsol+U relaxation, 3 runs (24 atoms, spin-polarised): from 12 s (24 k-points, 2 steps) to 38 s (36 k-points, 17 steps) on 16 vCPUs (Intel Xeon), summing to 67 s.", "PBEsol+U single point with band energies, 3 runs (12 atoms, 192 k-points, spin-polarised): from 10 s (bands at 46 k-points) to 18 s (bands at 10 k-points) on 16 vCPUs, summing to 42 s.", "PBEsol+U DFPT permittivity and Born charges with their ground state (12 atoms, 100 k-points, further k-points of its own for the field's response, spin-polarised): 56 s on 16 vCPUs (Intel Xeon).", "phono3py, harmonic phonons, after a fit of force constants to given forces (12 atoms, 770 q-points): 54 s on 16 vCPUs (AMD EPYC).", "phono3py, phonon Boltzmann transport by relaxation times with three-phonon scattering, after a fit of force constants to given forces (12 atoms, 770 q-points): 3.1 min on 16 vCPUs (AMD EPYC).", "Together these used 59 vCPU-hours."]}}